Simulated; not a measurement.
{"step": "Si2Cl6* → SiCl2SiCl3* + Cl*", "face": "Ti₅Si₃(0001)", "about": "Part of a network of reactions for the thermal atomic layer deposition of Ti5Si3 on itself. The slab was cut from the crystal at rev-vdW-DF2's lattice (a = 7.444, c = 5.105 Å), and is 7.7 Å thick, with its lowest 53% of atoms held and Si and Ti outermost. In rev-vdW-DF2 it had the lowest surface energy of 13 endings of 3 low-index faces that aren't polar, each in its smallest cell, at chemical potentials midway between those of the film's equilibria with its two neighbouring solids. It's a magnet in rev-vdW-DF2, with up to 0.3 μB on an atom, and the learned potentials that proposed its structures take no spin. In rev-vdW-DF2's tests of this slab with Cl, CO and an adatom, a finer k-mesh than the energies' moved an energy of adsorption by up to 0.005 eV (0.2%), and more held layers by 0.08 eV (3.8%), where the percentages are of those energies' mean size. The moments lie in the slab's held underside, and the calculated crystal has none. They vary by a few μB a cell with the method and the k-mesh, at little cost in energy. r²SCAN+rVV10 would make the clean slab a stronger magnet, and 10 meV an atom lower than without spin, but that state isn't used.", "method": "Plane-wave PAW DFT in our DFT code. rev-vdW-DF2 made the structures and vibrations, from starts that learned potentials proposed, and r²SCAN+rVV10, optB88-vdW and RPBE are single points on those structures. optB88-vdW is close kin to rev-vdW-DF2, so their agreement shows little, and RPBE has no dispersion, so it binds large fragments too weakly. A star marks what is adsorbed. Each fragment is alone in its cell on a clean face, where a film that grows is crowded and rough. Energies are electronic, with no zero-point energy unless they say so. The slab is Ti54Si36, with its lowest 48 atoms held, in a cell of 1.44 nm² by 27.5 Å, with a dipole correction. Its k-mesh is 2×2 shifted for structures and 3×3 shifted for energies, which are extrapolated from a Gaussian smearing of 0.2 eV. Each energy had a search for lower electronic states. rev-vdW-DF2's also tested for a magnet, and the other methods have spin only where it found one. Wavenumbers are with the slab held still, so by the reduced mass the stretch of a bond to one of its atoms is too low, by up to about half where that atom is much the lighter. Reactants and products are each at their lowest found, and apart, from runs that aren't among those timed here. For a metal complex that any cycle doses, a whole silane, H2, O2, O3 and N2O, that is only among the forms in which it lands from the gas. Free molecules and solids were relaxed in rev-vdW-DF2 too, in cells and meshes of their own, and each method has one cutoff for them and the slab. Atoms count as bonded within 1.22 times the sum of their covalent radii plus 0.1 Å, and hollows of different stacking aren't told apart.", "search": "The learned potential PET-MAD began 18 scans and 40 guesses with the bonds half made, and refined the lowest, which it also tried at 24 other places. Another learned potential climbed from 32 copies of the lowest tops. DFT tried 4 of the lowest paths, and a lower one may exist. Moves between sites and conformers are taken to be faster than the step. One calculator jumped between all these structures, which is the likely cause of any warning on its trajectory's energy.", "known_errors": ["Against 15 barriers of small molecules on Ru, Rh, Ir and NiAl, derived from measurements (three are those of functionals that match molecular beams, one of them RPBE), the mean absolute error was 0.41 eV (46% of the mean size) in rev-vdW-DF2, 0.50 (55%) in r²SCAN+rVV10, 0.35 (39%) in optB88-vdW and 0.16 (18%) in RPBE. On average rev-vdW-DF2 put the 7 from the gas 0.56 eV (77%) too low, the 5 splittings on the surface 0.29 eV (31%) too low and the 3 recombinations 0.28 eV (22%) too high. In rev-vdW-DF2, 29 differences between them of over 0.2 eV (0.87 on average) were 58% off, and 86% had the right sign. So rev-vdW-DF2 missed our pass mark (0.2 eV and 25%, with differences under 50% off and 85% right in sign). RPBE met it. Trends between faces are barely tested. No measured case had a halogen, a precursor or a large ligand, or was on Mo or a silicide.", "A random 162 steps were searched again on PET-MAD alone, about three times as hard and from another seed. In rev-vdW-DF2 its top was over 0.1 eV lower (about 14% of a typical barrier) in 24, and that much higher in 11. Only 10 of the lower ones were converged saddles that lead to the products, and those were at most 0.5 eV lower.", "As a test of the program alone, VASP made r²SCAN+rVV10 single points on the same structures for 1099 steps of smaller fragments without spin. Its barriers differed from our DFT code's by a mean 0.004 eV (0.6% of their mean size), and by at most 0.03."], "outcome": "The top is a saddle that was converged on DFT's forces, with a negative curvature along its mode. DFT relaxations from its two sides gave the structures before and after it. Those could stop at 0.05 eV/Å, so either may be a shelf and no true minimum. The Cl–Si distance is already 2.98 Å in the minimum before this saddle, which is past what counts as a bond. ", "reaction_energy_eV": {"rev-vdW-DF2": -3.72, "r²SCAN+rVV10": -3.84, "optB88-vdW": -3.63, "RPBE": -3.38, "range": "0.46 eV, 13% of their mean size (0.21 eV without RPBE)", "signs": "agree"}, "in_rev-vdW-DF2": {"apart": {"Si2Cl6*": "Cl to 1 Ti (×3)", "Cl*": "Cl to 3 Ti", "SiCl2SiCl3*": "Cl to 1 Ti (×2); Si to 3 Ti"}, "along_the_path": {"before": {"eV_against_the_top_on_the_structures_mesh": -0.48, "parting_Cl1–Si2_Å": 2.98, "bonded": "Cl to 1 Ti (×3); Si to 3 Ti"}, "top": {"eV_against_the_top_on_the_structures_mesh": 0.0, "parting_Cl1–Si2_Å": 4.05, "bonded": "Cl to 1 Si; Si to 3 Ti; Cl to 1 Ti (×2)"}, "after": {"eV_against_the_top_on_the_structures_mesh": -2.53, "parting_Cl1–Si2_Å": 7.26, "bonded": "Cl to 3 Ti; Si to 3 Ti; Cl to 1 Ti (×2)"}}, "at_the_top": {"bonds_to_the_slab_Å": {"Cl1–Si(s)": [2.2], "Si2–Ti(s)": [2.65, 2.71, 2.72], "Cl3–Ti(s)": [2.48], "Cl4–Ti(s)": [2.48]}, "own_bonds_Å": {"Si2–Cl3": 2.24, "Si2–Cl4": 2.25, "Si2–Si5": 2.38, "Si5–Cl6": 2.05, "Si5–Cl7": 2.06, "Si5–Cl8": 2.05}, "bader_charge_e": -1.6, "bader_charges_e": {"Cl1": -0.71, "Si2": 0.54, "Cl3": -0.69, "Cl4": -0.69, "Si5": 2.1, "Cl6": -0.72, "Cl7": -0.71, "Cl8": -0.72}, "work_function_eV": {"clean": 4.54, "with_it": 5.06}, "d_band_centre_of_the_bonded_atoms_when_clean_eV": 0.95, "moment_of_the_cell_μB": {"clean": 2.07, "with_it": 1.92}, "largest_move_of_a_slab_atom_Å": 0.18, "wavenumbers_cm-1": "80i 21 35 48 62 66 88 93 95 114 149 158 176 191 191 199 233 264 326 342 362 518 545 567", "structure_Å": "Cl1 0.00 0.00 2.20; Si2 -3.49 -2.02 1.87; Cl3 -5.51 -1.19 2.41; Cl4 -3.78 -4.18 2.41; Si5 -2.68 -1.54 4.06; Cl6 -0.88 -2.47 4.41; Cl7 -4.01 -2.31 5.43; Cl8 -2.59 0.48 4.39; Si(s) 0.31 0.17 0.03; Ti(s) -3.56 -3.94 -0.05; Ti(s) -5.19 -1.12 -0.05; Ti(s) -2.00 -1.16 -0.15"}}, "notes": ["Si2Cl6* is taken as it lands from the gas, with no full bond from its Si to the slab. A form with one may be much lower, and may be the one in which it lands on another face.", "In RPBE the reactant lies above the free molecule at this structure, so that method's rates here mean little.", "In rev-vdW-DF2, r²SCAN+rVV10, optB88-vdW, RPBE the top lies below the reactants or the products, so the barrier is at least the rise to the higher of those."], "doubts": ["Some of these results are doubtful; see the notes after them."], "notes_on_the_results": {"doubts": ["Si2Cl6* has no spin in r²SCAN+rVV10, which would make the slab a stronger magnet. Its energy includes rev-vdW-DF2's change with spin less the clean slab's, of -0.04 eV.", "Si2Cl6* had the program's warning on its electronic state: unconfirmed state.", "Cl* has no spin in r²SCAN+rVV10, which would make the slab a stronger magnet. Its energy includes rev-vdW-DF2's change with spin less the clean slab's, of -0.03 eV.", "Cl* had the program's warning on its electronic state: unconfirmed state.", "SiCl2SiCl3* has no spin in r²SCAN+rVV10, which would make the slab a stronger magnet. Its energy includes rev-vdW-DF2's change with spin less the clean slab's, of -0.02 eV.", "SiCl2SiCl3* had the program's warning on its electronic state: unconfirmed state.", "The top has no spin in r²SCAN+rVV10, which would make the slab a stronger magnet. Its energy includes rev-vdW-DF2's change with spin less the clean slab's, of -0.04 eV.", "The top had the program's warning on its electronic state: changed order, unconfirmed state.", "On PET-MAD the molecule broke as it landed in 19 of 112 tries, so it probably also has a faster way to split than this one."]}, "run_times": ["a search for a fragment's poses with the learned potential PET-MAD (98 atoms): 1,348 s on 16 vCPUs (Intel Xeon).", "a search for a step's saddles with the learned potential PET-MAD (98 atoms): 2,673 s on 16 vCPUs (Intel Xeon).", "rev-vdW-DF2 search for a saddle and its ends in our DFT code, with the learned potential PET-MAD choosing the steps, 4 runs (98 atoms): 796 to 17,285 s each on 16 vCPUs (AMD EPYC, Intel Xeon).", "rev-vdW-DF2 relaxation of a slab in our DFT code (90 atoms): 360 s on 16 vCPUs (AMD EPYC).", "rev-vdW-DF2 single point on a slab in our DFT code, with a search for lower electronic states, 5 runs (90 to 98 atoms): 50 to 3,225 s each on 16 vCPUs (AMD EPYC).", "r²SCAN+rVV10 single point on a slab in our DFT code, with a search for lower electronic states, 2 runs (90 to 98 atoms): 168 to 176 s each on 16 vCPUs (AMD EPYC).", "optB88-vdW single point on a slab in our DFT code, with a search for lower electronic states, 2 runs (90 to 98 atoms): 1,105 to 2,312 s each on 16 vCPUs (AMD EPYC, Intel Xeon).", "RPBE single point on a slab in our DFT code, with a search for lower electronic states, 2 runs (90 to 98 atoms): 973 to 2,144 s each on 16 vCPUs (AMD EPYC, Intel Xeon).", "searches for saddles and their ends with a learned potential, and not DFT (98 atoms): 21 s on one shared H100.", "rev-vdW-DF2 force constants of an adsorbate by finite differences in our DFT code, 2 runs (98 atoms): 1,156 to 1,874 s each on 16 vCPUs (AMD EPYC, Intel Xeon)."]}